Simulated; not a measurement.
{"formula": "CaSc2Pd9", "space_group": "P4/mmm", "property": "orbital make-up of the electronic states", "method": {"name": "r²SCAN, with Löwdin's projections of the states", "program": "our DFT code", "known_error": "In our tests on 61 crystals, our DFT code and VASP agreed within 0.05 eV on a centre and 1 point on a share nine times in ten, but another choice of orbitals often changes a share by 10 to 60% of itself, and typically moves a centre by 0.1 eV, or by 0.3 for an early metal's d and 0.7 for a metal's p."}, "notes": ["Our DFT code projects the states on free atoms' orbitals, made orthogonal by Löwdin's method, and our own script averages over energy, so counts and shares are approximate.", "A shell's centre is the mean energy of the middle 80% of its filled states, over all its element's atoms, and its marks are the means around their 10% and 90% points. Its count includes its share of the bonds, so a formally empty shell has one too.", "Energies are from the Fermi level, and states are counted down to −12 eV, or −17 for Sc 3d. A shell may have gaps between its marks, so its centre is a mean and needn't be a level. Weight in a distant band can pull a mark far out, and the centre too.", "Densities of states are of both spins, and are converged to about 5%, except beside narrow peaks and in dips. Those at the Fermi level are averaged over about 0.1 eV, so beside a steep edge they take in its tail.", "The rest of the states lies in shells that aren't named, such as most elements' outer s, or in no orbital, as between the atoms. Most metals' empty p shells aren't projected on, so their neighbours' counts and shares take in part of that weight.", "The empty d shell of Ca is projected on for the shares, and not for the counts.", "The d shells of Ca and Sc are wide enough to take in part of the neighbours' states, so their weight in the filled states and at the Fermi level can be too high."], "structure": {"cell": {"a": 4.015, "c": 12.031}, "sites": [["Ca", "1a", 0, 0, 0], ["Sc", "2g", 0, 0, 0.3361], ["Pd", "1c", 0.5, 0.5, 0], ["Pd", "2e", 0, 0.5, 0.5], ["Pd", "2h", 0.5, 0.5, 0.3376], ["Pd", "4i", 0, 0.5, 0.1768]], "relaxed_in": "r²SCAN", "starting_structure": "a calculated one from the Alexandria database"}, "values": {"filled_shells": {"Sc 3d": {"electrons_per_atom": 1.7, "centre_eV": -2.63, "lower_mark_eV": -4.4, "upper_mark_eV": -0.5}, "Pd 4d": {"electrons_per_atom": 9.4, "centre_eV": -2.57, "lower_mark_eV": -4.2, "upper_mark_eV": -0.9}}, "states_at_the_fermi_level_per_eV_per_atom": 0.67, "mean_states_per_eV_per_atom_in_ranges_from_the_fermi_level": {"−1.5 to 0 eV": 1.15, "−0.3 to 0 eV": 0.94, "0 to 0.3 eV": 0.41, "0 to 1.5 eV": 0.2}, "shares_at_the_fermi_level_percent": {"Pd 4d": 64, "Sc 3d": 10, "Ca 3d": 4, "the rest": 22}, "states_at_the_fermi_level_per_eV_per_atom_of_its_element": {"Ca 3d": 0.31, "Sc 3d": 0.41, "Pd 4d": 0.57}}, "ground_state": {"method": "r²SCAN", "program": "our DFT code", "energy_above_hull_meV_per_atom": 17, "magnetic_order": "none"}, "notes_on_the_results": {"notes": ["Within 1.5 eV of the Fermi level the density of states, per eV and atom and averaged over about 0.1 eV, is highest (2.40) at the lower end of that range. Within 1.5 eV of the Fermi level it is lowest (0.055) at +1.45 eV."]}, "run_times": {"this_property": ["Our DFT code, r²SCAN single point with density of states, 2 runs (12 atoms, 243 k-points, 1,536-point k-mesh for the density of states): 22 to 23 s each on 16 vCPUs (AMD EPYC).", "Of these, the runs added for the analysis of the shells (methods run: r²SCAN) used 6.1 vCPU-minutes.", "Of these, the runs added for the analysis of the Fermi level (methods run: r²SCAN) used 5.9 vCPU-minutes.", "A calculation may also rest on runs that weren't added for it."]}}